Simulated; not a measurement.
{"formula": "SrLa2Sn9", "space_group": "P4/mmm", "property": "plasma frequency and Fermi velocity", "method": {"name": "r²SCAN", "program": "The DFT code and BoltzTraP2 26.3.1", "known_error": "In our tests on 28 metals, its plasma frequencies missed the measured ones by 13% in the median and were mostly too high, most of all in the magnets Fe and FeSn, at 1.7 and 2.6 times the measured."}, "notes": ["BoltzTraP2 interpolated the bands from 2842 irreducible k-points. The sums over the Fermi surface are at 300 K, without spin–orbit coupling. The plasma frequency is Drude's, unscreened. All electrons are taken to have one mean free path λ, which isn't calculated. Correlations that make electrons heavier are left out.", "The remaining notes are on the crystal's structure and ground state.", "r²SCAN puts grey tin, the reference for Sn, about 0.1 eV per atom too far below white tin, the metal (against the real difference in Mehl et al., arXiv:2010.07168). So a metal's formation energy can be about 0.1 eV too high for each Sn atom, as our fit to measured intermetallics also finds, with a wide scatter. That changes its energy above the hull only where elemental Sn is a competing phase."], "values": {"plasma_frequency_eV": 6.08, "rms_fermi_velocity_1e5_m_per_s": 8.57, "resistivity_times_mean_free_path_1e-16_ohm_m2": 12.4, "lowest_plasma_frequency_eV": 5.95, "highest_plasma_frequency_eV": 6.33, "resistivity_times_mean_free_path_along_best_axis_1e-16_ohm_m2": 11.5, "resistivity_times_mean_free_path_along_worst_axis_1e-16_ohm_m2": 12.9}, "structure": {"cell": {"a": 4.798, "c": 14.524}, "sites": [["Sr", "1a", 0, 0, 0], ["La", "2g", 0, 0, 0.3352], ["Sn", "1c", 0.5, 0.5, 0], ["Sn", "2e", 0, 0.5, 0.5], ["Sn", "2h", 0.5, 0.5, 0.3329], ["Sn", "4i", 0, 0.5, 0.1675]], "relaxed_in": "r²SCAN", "starting_structure": "a calculated one from the Alexandria database"}, "ground_state": {"method": "r²SCAN", "program": "dft", "energy_above_hull_meV_per_atom": 26, "magnetic_order": "none"}, "notes_on_the_results": {"notes": ["The plasma frequency is 5.95 eV in the ab plane and 6.33 along c, with a root mean square of 6.08. On their own k-mesh, these sums have 0.54 states per eV and atom at the Fermi level.", "The resistivity times λ is 12.9 × 10⁻¹⁶ Ω m² in the ab plane and 11.5 along c, with a harmonic mean of 12.4."]}, "run_times": {"this_property": ["r²SCAN single point with band energies (12 atoms, 128 k-points, bands at 40 k-points): 21 s on 4 vCPUs (AMD EPYC).", "r²SCAN single point with band energies, 11 runs (12 atoms, 128 k-points): from 12 s (bands at 72 k-points) to 75 s (bands at 1,421 k-points) on 16 vCPUs (AMD EPYC), summing to 6.7 min.", "BoltzTraP2, band interpolation and Boltzmann transport, 6 runs (12 atoms, 8 bands): from 6 s (40 irreducible k-points) to 78 s (2,842 irreducible k-points) on 4 vCPUs (Intel Xeon), summing to 2.2 min.", "Together these used 2.0 vCPU-hours."]}}